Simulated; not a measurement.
{"formula": "Ba2CaAg2", "space_group": "P4/mbm", "property": "vacancy", "of": {"defect": "Ca vacancy", "charge": 0}, "method": {"name": "r²SCAN supercell, relaxed in a fixed cell", "program": "dft", "known_error": "In 25 pure metals the vacancy's energy was 0.3 eV from the measured one on average and up to 1.1 eV off; no alloy or metallic compound was checked, and of magnetic compounds only two oxides, whose O vacancies were 0.3 and 0.9 eV too high."}, "notes": ["It is in a supercell of 60 atoms that repeats every 12.4 Å.", "In the compound the chemical potential of Ca is at most its element's, and wherever it is lower, the vacancy costs less by as much."], "caution": "Some of these results are doubtful; see the notes after them.", "values": {"formation_energy_with_its_atom_put_in_its_element_eV": 0.59, "the_same_with_no_atom_moved_eV": 0.93, "element_as": "fcc Ca (space group Fm-3m)", "change_of_net_moment_muB": null}, "structure": {"cell": {"a": 8.778, "c": 4.772}, "sites": [["Ba", "4g", 0.1709, 0.6709, 0], ["Ca", "2b", 0, 0, 0.5], ["Ag", "4h", 0.379, 0.879, 0.5]], "relaxed_in": "r²SCAN", "starting_structure": "a calculated one from the Alexandria database"}, "ground_state": {"method": "r²SCAN", "program": "dft", "energy_above_hull_meV_per_atom": 14, "magnetic_order": "none"}, "notes_on_the_results": {"notes": ["Relaxing moves the nearest atoms: 4 Ag by 0.27 Å outwards; 8 Ba by 0.14 Å inwards.", "A learned potential (PET-OMat) gave DFT its first guess, and found no other low minimum by pushing the atoms around this vacancy.", "It came out with a moment of 0.4 μB, which isn't settled, since r²SCAN gives false moments to some non-magnetic metals."]}, "run_times": {"this_property": ["The learned potential PET-OMat, relaxations of a supercell with a vacancy (59 atoms, 1 defect position): 36 s on 16 vCPUs (AMD EPYC).", "r²SCAN relaxation in a fixed cell, 3 runs (8 k-points): from 37 s (60 atoms, 4 steps) to 2.5 min (59 atoms, spin-polarised, 2 steps) on 16 vCPUs (AMD EPYC), summing to 3.7 min.", "r²SCAN single point, 4 runs (59 atoms, spin-polarised): from 1.9 min (8 k-points) to 5.9 min (64 k-points) on 16 vCPUs (AMD EPYC), summing to 13 min.", "r²SCAN single point, 2 runs (10 atoms): 10 s (48 k-points) and 26 s (384 k-points) on 4 vCPUs (AMD EPYC).", "Together these used 4.7 vCPU-hours.", "Its runs, timed or not, include those on the perfect crystal, but not any shared ones behind its element's energy."]}}